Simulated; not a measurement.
{"formula": "ZnCrP2O7", "space_group": "P-1", "property": "refractive index and optical absorption", "method": {"name": "r²SCAN+U by independent particles, moved to HSE06's gap, without excitons, local fields, phonons or spin–orbit coupling", "program": "dft", "known_error": "We have no test on magnets, and in our tests on 54 other crystals with direct gaps over 1.2 eV, it missed the refractive index measured below the gap by 3% on average."}, "notes": ["In a magnet one shift for all transitions is crude, and those within an ion's own shell, which colour many such crystals, are missing.", "The onsets share the error of HSE06's gap. In our tests on 44 magnetic insulators of 3d metals, HSE06 missed the measured gap, mostly an edge of absorption, by 0.7 eV on average, and was usually too wide.", "The remaining notes are on the crystal's structure and ground state.", "In our tests on oxides, the gap in r²SCAN with a U missed measured ones by 0.5 eV on average, and was about as often too wide as too narrow.", "r²SCAN+U can choose the wrong magnetic order, or give one to a crystal that really has none."], "structure": {"cell": {"a": 6.24, "b": 6.359, "c": 7.136, "alpha": 69.93, "beta": 75.1, "gamma": 81.16}, "sites": [["Zn", "2i", 0.0681, 0.212, 0.3058], ["Cr", "2i", 0.3265, 0.407, 0.7256], ["P", "2i", 0.1656, 0.7106, 0.2649], ["P", "2i", 0.3921, 0.8626, 0.8202], ["O", "2i", 0.0054, 0.5619, 0.2468], ["O", "2i", 0.048, 0.87, 0.3847], ["O", "2i", 0.2528, 0.718, 0.7684], ["O", "2i", 0.257, 0.8761, 0.0446], ["O", "2i", 0.3494, 0.562, 0.3565], ["O", "2i", 0.385, 0.1032, 0.6879], ["O", "2i", 0.3789, 0.2458, 0.1533]], "relaxed_in": "r²SCAN+U (U = 1 eV on Cr)", "starting_structure": "a calculated one from the Materials Project"}, "values": {"refractive_index_at_long_wavelengths": 1.69, "electronic_permittivity": 2.87, "refractive_index_at_589_nm": 1.71, "refractive_index_at_589_nm_by_polarisation": {"at 10° from c": 1.69, "at 42° from b": 1.72, "at 41° from a": 1.73}, "birefringence_at_long_wavelengths": 0.038, "birefringence_at_589_nm": 0.038, "abbe_number": 56, "onset_of_direct_absorption_at_1_per_μm_eV": 4.63, "onset_above_band_gap_eV": 1.03, "onset_of_direct_absorption_at_10_per_μm_eV": 6.94, "direct_absorption_at_589_nm_per_μm": 0, "efficiency_of_an_ideal_solar_cell_0.5_μm_thick_by_direct_absorption_percent": 0.1}, "ground_state": {"method": "r²SCAN+U", "program": "dft", "energy_above_hull_meV_per_atom": 40, "magnetic_order": "antiferromagnetic"}, "notes_on_the_results": {"notes": ["Every transition is moved up by 1.28 eV, which makes the least direct gap 3.70 eV, as in HSE06. The band gap in HSE06 is 3.61 eV, and without phonons nothing is absorbed between the two.", "The transition across r²SCAN+U's least direct gap, at Γ, is weak: its Kane energy 2|p|²/m is 0.01 eV, as a mean over polarisations. No transition at that point up to 3.0 eV higher has a mean Kane energy of 1 eV.", "Direct absorption that is under 1 per μm, but can still matter in a thick piece, begins at the least direct gap of 3.70 eV.", "Some polarisation reaches 1 per μm at 4.07 eV, and at 4.73 eV all of them do, a spread of 0.66 eV. The first polarisation lies at 18° from c and the last at 5° from a, 82° apart. In between, the strongest absorption falls back to 1.8 per μm, at 4.32 eV.", "Up to 11 eV, the mean ε₂, smoothed by 0.1 eV, has peaks of 0.26 at 5.0 eV and 2.1 at 9.5 eV.", "The remaining notes are on the crystal's structure and ground state.", "Another structure of this formula, one from the Materials Project in space group P-1 too but with its atoms arranged differently, lies 12 meV per atom below the crystal."]}, "run_times": {"this_property": ["HSE06 single point with band energies (22 atoms, 36 k-points, bands at 6 k-points, spin-polarised): 45 s on 16 vCPUs (AMD EPYC).", "r²SCAN+U single point with independent-particle optics (22 atoms, 168 k-points, 147 bands, k·p interpolation between the k-points, spin-polarised): 2.7 min on 16 vCPUs (AMD EPYC).", "r²SCAN+U single point with independent-particle optics (22 atoms, 168 k-points, 1 k-point for the optics, 41 empty bands, spin-polarised): 2.2 min on 16 vCPUs (Intel Xeon).", "Together these used 91 vCPU-minutes."]}}